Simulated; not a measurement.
{"formula": "CeCoIn5", "space_group": "P4/mmm", "property": "a calculation that gave no result", "of": "relaxed structure and ground state", "method": {"name": "BEEF-vdW", "program": "VASP 6.6.1", "in_general": "The crystal is relaxed with density functional theory in VASP, a plane-wave PAW code, using BEEF-vdW, a nonlocal van der Waals functional that was trained on molecules, solids and surfaces, with spin. DFT starts from a learned potential's guess (PET-MAD or PET-OMat) where that lies near the starting structure, and from the starting structure too where the guess goes far. A few collinear magnetic orders are tried wherever a moment survives, and the relaxation keeps the starting symmetry unless such an order lowers it. All this is at 0 K, for perfectly ordered crystals, without zero-point energy, spin–orbit coupling or a Hubbard U. VASP gives the energies, forces and stresses, and our own optimiser moves the atoms and the cell, with the stress corrected for the finite cutoff."}, "notes": ["Its times may leave out other runs that it had begun."], "structure": {"relaxed_in": null, "starting_structure": "a measured one from the Crystallography Open Database", "before_relaxation": {"space_group": "P4/mmm", "cell": {"a": 4.601, "c": 7.54}, "sites": [["Ce", "1a", 0, 0, 0], ["Co", "1b", 0, 0, 0.5], ["In", "1c", 0.5, 0.5, 0], ["In", "4i", 0, 0.5, 0.3103]]}}, "notes_on_the_results": {"notes": ["The electrons did not reach self-consistency."]}, "run_times": {"this_calculation": ["VASP, BEEF-vdW single point, 16 runs: from 3.2 min (7 atoms, 150 k-points, light settings) to 4.2 h (14 atoms, 96 k-points, spin-polarised, light settings) on 16 vCPUs, summing to 18 h.", "The learned potential PET-OMat, finite-difference Hessian to precondition DFT's relaxation, 2 runs: 8 s (14 atoms) and 9 s (7 atoms) on 4 vCPUs (AMD EPYC).", "VASP, BEEF-vdW relaxation (7 atoms, 128 k-points, spin-polarised, 6 steps): 19 min on 16 vCPUs (Intel Xeon).", "VASP, BEEF-vdW relaxation, with its SCF unconverged, 2 runs (14 atoms, 64 k-points, spin-polarised): 3.0 to 3.2 h each on 16 vCPUs.", "VASP, check of an input that wasn't run, unfinished, 2 runs: 2 to 3 s each on 16 vCPUs (AMD EPYC).", "VASP, BEEF-vdW single point, with its SCF unconverged, 2 runs (14 atoms, 144 k-points, spin-polarised): 4.9 to 5.7 h each on 16 vCPUs (AMD EPYC).", "Together these used 563 vCPU-hours."]}}